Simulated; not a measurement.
{"formula": "RbPa2Br11", "space_group": "I4/mcm", "property": "electric field gradients and quadrupole couplings", "method": {"name": "r²SCAN+rVV10", "program": "dft", "known_error": "In our tests on 74 crystals, 83 quadrupole couplings of various elements lay typically 10% from the measured ones, and within 25% four times in five, though small ones can be far off."}, "notes": ["The gradients are for atoms at rest. Vzz is the tensor's principal value of largest size. A coupling is the size of eQVzz/h, for the isotope's tabulated quadrupole moment Q (Stone, IAEA, INDC(NDS)-0833, 2021). A site's number counts its element's sites in the structure's order. The gradients are calculated with harder PAW data than usual, which can change the gradients at elements other than Pa by about a tenth.", "Spin–orbit coupling is left out, which can move the gradients at and beside Pa. In our tests it moved some heavy elements' by next to nothing, and Bi's in Bi₂Se₃ by over half.", "The remaining notes are on the crystal's structure and ground state.", "Few compounds of Pa have been made, so a missing competing phase is likelier than usual.", "Where empty 5f levels set the gap, that in r²SCAN+rVV10 can be far narrower than a hybrid functional's, and we haven't tested it against measurement.", "With spin–orbit coupling a gap in r²SCAN+rVV10 is usually too narrow, so it needn't be nearer the real one than the gap without."], "values": {"sites": {"Rb": {"Vzz_1e21_V_per_m2": 1.03, "asymmetry": 0.01, "isotope": "87Rb", "quadrupole_coupling_size_MHz": 3.32, "highest_NQR_line_MHz": 1.66}, "Pa": {"Vzz_1e21_V_per_m2": 17.6, "asymmetry": 0.16, "Vzz_axis": "at right angles to c (towards a neighbouring Br)"}, "Br1": {"Vzz_1e21_V_per_m2": 21.3, "asymmetry": 0.09, "isotope": "79Br", "quadrupole_coupling_size_MHz": 159, "highest_NQR_line_MHz": 79.6}, "Br2": {"Vzz_1e21_V_per_m2": 6.57, "asymmetry": 0.02, "isotope": "79Br", "quadrupole_coupling_size_MHz": 49.0, "highest_NQR_line_MHz": 24.5}, "Br3": {"Vzz_1e21_V_per_m2": 10.0, "asymmetry": 0.32, "isotope": "79Br", "quadrupole_coupling_size_MHz": 75.0, "highest_NQR_line_MHz": 38.1}}}, "structure": {"cell": {"a": 12.852, "c": 14.496}, "sites": [["Rb", "4a", 0, 0, 0.25], ["Pa", "8h", 0.1592, 0.6592, 0], ["Br", "4d", 0, 0.5, 0], ["Br", "8h", 0.3033, 0.8033, 0], ["Br", "32m", 0.0523, 0.2382, 0.3687]], "relaxed_in": "r²SCAN+rVV10", "starting_structure": "a calculated one from the Alexandria database"}, "ground_state": {"method": "r²SCAN+rVV10", "program": "dft", "energy_above_hull_meV_per_atom": 58, "magnetic_order": "none"}, "notes_on_the_results": {"notes": ["The remaining notes are on the crystal's structure and ground state.", "The crystal's relaxation began in space group Ibam with 28 atoms in the primitive cell, and ended within 0.03 Å of the higher symmetry of space group I4/mcm."]}, "run_times": {"this_property": ["r²SCAN+rVV10 single point with electric field gradients (28 atoms, 32 k-points, 800 eV cutoff): 65 s on 32 vCPUs (AMD EPYC)."]}}